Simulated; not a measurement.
{"material": "amorphous Ti₀.₆Pr₀.₄O₁.₈ on GaN", "family": "amorphous insulators on GaN and silicon carbide", "design": {"channel": "GaN", "host": "Ti", "guest": "Pr", "share": 0.4, "nitrogen": 0}, "what": "one periodic stack of amorphous Ti₀.₆Pr₀.₄O₁.₈ and GaN(0001), with two interfaces", "formula": "Ga120Pr14Ti21H18N120O72", "method": "Quenched from the melt with the learned potential PET-MAD, and partly relaxed in r²SCAN (our DFT code) with the channel's inner planes held. The barriers use this stack's line-up, HSE06 edges for the channel, and dielectric-dependent PBE0 edges for the vibrating glass. The channel is two mirrored halves, whose backs are capped with hydrogen and face each other across a gap.", "check_against_measurements": {"summary": "Barriers for holes were compared with 18 photoemission values from three groups, mostly of simple oxides on GaN. A change of insulator within one group's values was 0.63 eV off, against 1.03 eV for predicting no change, but among the metal oxides alone it was hardly better than predicting no change. Barriers for electrons failed the same check (1.6 eV off, no better than no change), and oxynitrides, the interface's own dipole and the other properties are unchecked.", "properties": {"barrier for holes": {"bar": "missed, with an error in a change of 0.63 eV, where 0.5 was allowed and predicting no change gives 1.03", "least_change_taken_as_resolved": "0.65 eV"}}, "failed": {"barrier for electrons": "an error in a change of 1.63 eV, against a bar of 0.50 and 1.60 for predicting no change"}}, "known_limit": "Against 12 measured cases on GaN and SiC, ten of this method's conduction edges were within about 0.8 eV, as often high as low. MgO's was about 3 eV too low, and that of an oxide of Al and Ti 1.5 eV too high. So a change in the barrier for electrons between insulators was no better than predicting none. Where our DFT code holds a lanthanide's 4f shell in the core, it uses pslibrary's PAW files with an added f projector. That projector was set by agreement with VASP, so a repeat in VASP isn't wholly independent.", "caveats": ["The learned potential treated Pr as La. DFT has Pr with its 4f shell in the core, so the edges leave out any 4f levels.", "By our own rule, a cell is partly crystallised if its cations' strongest Bragg peak is over half a perfect crystal's. Glassy ones have 0.15 to 0.4 of it, and some lie between.", "The hybrid's gaps of these glasses can miss those of real films by about 2 eV either way. Silica's is 9.9 eV against a measured 8.9 (Afanas'ev and Stesmans, 2000), and MgO's barriers on GaN are 2.3 eV for holes and 0.1 for electrons, against a measured 1.2 and 2.8 (Supardan and colleagues, 2019)."], "against_photoemission": "This very pair wasn't compared. In the check's TiO₂ on GaN, the insulator's conduction edge over the channel's valence edge is 0.53 eV above one group's measured value, and the barrier for holes is 0.34 eV above one group's measured value. This design may miss by another amount.", "quench_ps": 13.8, "partly_crystallised": false, "strongest_bragg_peak_of_the_cations": 0.209, "barriers_ev": {"electrons": 1.511, "holes": 0.476}, "r2scan_gap_at_one_k_point_ev": 2.206, "largest_force_left_ev_angstrom": 0.143, "structure_from_learned_potential": {"lattice_angstrom": [[9.567, 5.524, 0.0], [-9.567, 5.524, 0.0], [0.0, 0.0, 44.835]], "sites_fractional": [["Ga", 0.9948, 0.4989, 0.6264], ["Ga", 0.1631, 0.8309, 0.6257], ["Ga", 0.9933, 0.997, 0.6266], ["Ga", 0.1612, 0.3276, 0.6269], ["Ga", 0.3305, 0.6625, 0.624], ["Ga", 0.3275, 0.16, 0.6262], ["Ga", 0.4955, 0.4927, 0.6226], ["Ga", 0.6624, 0.8309, 0.6248], ["Ga", 0.495, 0.9968, 0.6269], ["Ga", 0.6636, 0.3318, 0.6243], ["Ga", 0.8286, 0.6668, 0.6264], ["Ga", 0.829, 0.1626, 0.6225], ["N", 0.1623, 0.6627, 0.6121], ["N", 0.3298, 0.9966, 0.6113], ["N", 0.1612, 0.1618, 0.6123], ["N", 0.3262, 0.492, 0.6108], ["N", 0.4968, 0.8322, 0.6114], ["N", 0.4944, 0.3252, 0.6112], ["N", 0.6629, 0.6638, 0.6107], ["N", 0.8287, 0.9957, 0.6107], ["N", 0.6608, 0.1622, 0.6111], ["N", 0.8313, 0.5023, 0.6116], ["N", 0.9966, 0.8325, 0.6123], ["N", 0.9979, 0.3335, 0.6116], ["Ga", 0.1658, 0.6661, 0.568], ["Ga", 0.3332, 0.9997, 0.568], ["Ga", 0.166, 0.1661, 0.5683], ["Ga", 0.3318, 0.4985, 0.5674], ["Ga", 0.4999, 0.8339, 0.5678], ["Ga", 0.499, 0.3316, 0.5675], ["Ga", 0.667, 0.6667, 0.5674], ["Ga", 0.8331, 0.999, 0.5673], ["Ga", 0.6651, 0.1655, 0.5676], ["Ga", 0.8336, 0.501, 0.5679], ["Ga", 0.9997, 0.8335, 0.5683], ["Ga", 0.0007, 0.3343, 0.5678], ["N", 0.0, 0.5, 0.5536], ["N", 0.1667, 0.8333, 0.5536], ["N", 0.0, 0.0, 0.5536], ["N", 0.1667, 0.3333, 0.5536], ["N", 0.3333, 0.6667, 0.5536], ["N", 0.3333, 0.1667, 0.5536], ["N", 0.5, 0.5, 0.5536], ["N", 0.6667, 0.8333, 0.5536], ["N", 0.5, 0.0, 0.5536], ["N", 0.6667, 0.3333, 0.5536], ["N", 0.8333, 0.6667, 0.5536], ["N", 0.8333, 0.1667, 0.5536], ["Ga", 0.0, 0.5, 0.5099], ["Ga", 0.1667, 0.8333, 0.5099], ["Ga", 0.0, 0.0, 0.5099], ["Ga", 0.1667, 0.3333, 0.5099], ["Ga", 0.3333, 0.6667, 0.5099], ["Ga", 0.3333, 0.1667, 0.5099], ["Ga", 0.5, 0.5, 0.5099], ["Ga", 0.6667, 0.8333, 0.5099], ["Ga", 0.5, 0.0, 0.5099], ["Ga", 0.6667, 0.3333, 0.5099], ["Ga", 0.8333, 0.6667, 0.5099], ["Ga", 0.8333, 0.1667, 0.5099], ["N", 0.1667, 0.6667, 0.4957], ["N", 0.3333, 1.0, 0.4957], ["N", 0.1667, 0.1667, 0.4957], ["N", 0.3333, 0.5, 0.4957], ["N", 0.5, 0.8333, 0.4957], ["N", 0.5, 0.3333, 0.4957], ["N", 0.6667, 0.6667, 0.4957], ["N", 0.8333, 1.0, 0.4957], ["N", 0.6667, 0.1667, 0.4957], ["N", 0.8333, 0.5, 0.4957], ["N", 0.0, 0.8333, 0.4957], ["N", 1.0, 0.3333, 0.4957], ["Ga", 0.1667, 0.6667, 0.452], ["Ga", 0.3333, 1.0, 0.452], ["Ga", 0.1667, 0.1667, 0.452], ["Ga", 0.3333, 0.5, 0.452], ["Ga", 0.5, 0.8333, 0.452], ["Ga", 0.5, 0.3333, 0.452], ["Ga", 0.6667, 0.6667, 0.452], ["Ga", 0.8333, 1.0, 0.452], ["Ga", 0.6667, 0.1667, 0.452], ["Ga", 0.8333, 0.5, 0.452], ["Ga", 0.0, 0.8333, 0.452], ["Ga", 1.0, 0.3333, 0.452], ["N", 0.0, 0.5, 0.4377], ["N", 0.1667, 0.8333, 0.4377], ["N", 0.0, 0.0, 0.4377], ["N", 0.1667, 0.3333, 0.4377], ["N", 0.3333, 0.6667, 0.4377], ["N", 0.3333, 0.1667, 0.4377], ["N", 0.5, 0.5, 0.4377], ["N", 0.6667, 0.8333, 0.4377], ["N", 0.5, 0.0, 0.4377], ["N", 0.6667, 0.3333, 0.4377], ["N", 0.8333, 0.6667, 0.4377], ["N", 0.8333, 0.1667, 0.4377], ["Ga", 0.0, 0.5, 0.3941], ["Ga", 0.1667, 0.8333, 0.3941], ["Ga", 0.0, 0.0, 0.3941], ["Ga", 0.1667, 0.3333, 0.3941], ["Ga", 0.3333, 0.6667, 0.3941], ["Ga", 0.3333, 0.1667, 0.3941], ["Ga", 0.5, 0.5, 0.3941], ["Ga", 0.6667, 0.8333, 0.3941], ["Ga", 0.5, 0.0, 0.3941], ["Ga", 0.6667, 0.3333, 0.3941], ["Ga", 0.8333, 0.6667, 0.3941], ["Ga", 0.8333, 0.1667, 0.3941], ["N", 0.1667, 0.6667, 0.3798], ["N", 0.3333, 1.0, 0.3798], ["N", 0.1667, 0.1667, 0.3798], ["N", 0.3333, 0.5, 0.3798], ["N", 0.5, 0.8333, 0.3798], ["N", 0.5, 0.3333, 0.3798], ["N", 0.6667, 0.6667, 0.3798], ["N", 0.8333, 1.0, 0.3798], ["N", 0.6667, 0.1667, 0.3798], ["N", 0.8333, 0.5, 0.3798], ["N", 0.0, 0.8333, 0.3798], ["N", 1.0, 0.3333, 0.3798], ["H", 0.3333, 1.0, 0.3571], ["H", 0.1667, 0.1667, 0.3571], ["H", 0.3333, 0.5, 0.3571], ["H", 0.5, 0.8333, 0.3571], ["H", 0.6667, 0.6667, 0.3571], ["H", 0.6667, 0.1667, 0.3571], ["H", 0.8333, 0.5, 0.3571], ["H", 0.0, 0.8333, 0.3571], ["H", 1.0, 0.3333, 0.3571], ["Ga", 0.0105, 0.5004, 0.0006], ["Ga", 0.1707, 0.8346, 0.0001], ["Ga", 0.0057, 0.0039, 0.9987], ["Ga", 0.1713, 0.3327, 0.9999], ["Ga", 0.3429, 0.6741, 0.9994], ["Ga", 0.3392, 0.1683, 0.0042], ["Ga", 0.5066, 0.505, 0.0004], ["Ga", 0.6709, 0.8369, 0.001], ["Ga", 0.5048, 0.0017, 0.0028], ["Ga", 0.672, 0.3351, 0.0018], ["Ga", 0.841, 0.668, 0.9982], ["Ga", 0.8401, 0.1681, 0.9989], ["N", 0.1738, 0.6699, 0.0137], ["N", 0.3359, 0.9998, 0.0157], ["N", 0.1708, 0.167, 0.0148], ["N", 0.3377, 0.5034, 0.0134], ["N", 0.5057, 0.8354, 0.0157], ["N", 0.506, 0.3373, 0.0154], ["N", 0.6752, 0.6706, 0.0133], ["N", 0.8394, 0.0014, 0.0143], ["N", 0.6737, 0.1693, 0.0143], ["N", 0.8415, 0.5022, 0.014], ["N", 0.004, 0.8361, 0.0131], ["N", 0.0056, 0.3329, 0.0144], ["Ga", 0.1678, 0.6672, 0.0577], ["Ga", 0.3332, 0.9992, 0.0589], ["Ga", 0.1661, 0.1664, 0.0583], ["Ga", 0.3337, 0.5004, 0.0575], ["Ga", 0.5006, 0.833, 0.0587], ["Ga", 0.5012, 0.3345, 0.0588], ["Ga", 0.6685, 0.6675, 0.0575], ["Ga", 0.8344, 0.0004, 0.0577], ["Ga", 0.6683, 0.1672, 0.0581], ["Ga", 0.8348, 0.501, 0.0578], ["Ga", 0.0002, 0.8338, 0.0573], ["Ga", 0.0004, 0.3329, 0.0579], ["N", 0.0, 0.5, 0.0722], ["N", 0.1667, 0.8333, 0.0722], ["N", 0.0, 0.0, 0.0722], ["N", 0.1667, 0.3333, 0.0722], ["N", 0.3333, 0.6667, 0.0722], ["N", 0.3333, 0.1667, 0.0722], ["N", 0.5, 0.5, 0.0722], ["N", 0.6667, 0.8333, 0.0722], ["N", 0.5, 0.0, 0.0722], ["N", 0.6667, 0.3333, 0.0722], ["N", 0.8333, 0.6667, 0.0722], ["N", 0.8333, 0.1667, 0.0722], ["Ga", 0.0, 0.5, 0.1159], ["Ga", 0.1667, 0.8333, 0.1159], ["Ga", 0.0, 0.0, 0.1159], ["Ga", 0.1667, 0.3333, 0.1159], ["Ga", 0.3333, 0.6667, 0.1159], ["Ga", 0.3333, 0.1667, 0.1159], ["Ga", 0.5, 0.5, 0.1159], ["Ga", 0.6667, 0.8333, 0.1159], ["Ga", 0.5, 0.0, 0.1159], ["Ga", 0.6667, 0.3333, 0.1159], ["Ga", 0.8333, 0.6667, 0.1159], ["Ga", 0.8333, 0.1667, 0.1159], ["N", 0.1667, 0.6667, 0.1301], ["N", 0.3333, 1.0, 0.1301], ["N", 0.1667, 0.1667, 0.1301], ["N", 0.3333, 0.5, 0.1301], ["N", 0.5, 0.8333, 0.1301], ["N", 0.5, 0.3333, 0.1301], ["N", 0.6667, 0.6667, 0.1301], ["N", 0.8333, 1.0, 0.1301], ["N", 0.6667, 0.1667, 0.1301], ["N", 0.8333, 0.5, 0.1301], ["N", 0.0, 0.8333, 0.1301], ["N", 1.0, 0.3333, 0.1301], ["Ga", 0.1667, 0.6667, 0.1738], ["Ga", 0.3333, 1.0, 0.1738], ["Ga", 0.1667, 0.1667, 0.1738], ["Ga", 0.3333, 0.5, 0.1738], ["Ga", 0.5, 0.8333, 0.1738], ["Ga", 0.5, 0.3333, 0.1738], ["Ga", 0.6667, 0.6667, 0.1738], ["Ga", 0.8333, 1.0, 0.1738], ["Ga", 0.6667, 0.1667, 0.1738], ["Ga", 0.8333, 0.5, 0.1738], ["Ga", 0.0, 0.8333, 0.1738], ["Ga", 1.0, 0.3333, 0.1738], ["N", 0.0, 0.5, 0.1881], ["N", 0.1667, 0.8333, 0.1881], ["N", 0.0, 0.0, 0.1881], ["N", 0.1667, 0.3333, 0.1881], ["N", 0.3333, 0.6667, 0.1881], ["N", 0.3333, 0.1667, 0.1881], ["N", 0.5, 0.5, 0.1881], ["N", 0.6667, 0.8333, 0.1881], ["N", 0.5, 0.0, 0.1881], ["N", 0.6667, 0.3333, 0.1881], ["N", 0.8333, 0.6667, 0.1881], ["N", 0.8333, 0.1667, 0.1881], ["Ga", 0.0, 0.5, 0.2317], ["Ga", 0.1667, 0.8333, 0.2317], ["Ga", 0.0, 0.0, 0.2317], ["Ga", 0.1667, 0.3333, 0.2317], ["Ga", 0.3333, 0.6667, 0.2317], ["Ga", 0.3333, 0.1667, 0.2317], ["Ga", 0.5, 0.5, 0.2317], ["Ga", 0.6667, 0.8333, 0.2317], ["Ga", 0.5, 0.0, 0.2317], ["Ga", 0.6667, 0.3333, 0.2317], ["Ga", 0.8333, 0.6667, 0.2317], ["Ga", 0.8333, 0.1667, 0.2317], ["N", 0.1667, 0.6667, 0.246], ["N", 0.3333, 1.0, 0.246], ["N", 0.1667, 0.1667, 0.246], ["N", 0.3333, 0.5, 0.246], ["N", 0.5, 0.8333, 0.246], ["N", 0.5, 0.3333, 0.246], ["N", 0.6667, 0.6667, 0.246], ["N", 0.8333, 1.0, 0.246], ["N", 0.6667, 0.1667, 0.246], ["N", 0.8333, 0.5, 0.246], ["N", 0.0, 0.8333, 0.246], ["N", 1.0, 0.3333, 0.246], ["H", 0.3333, 1.0, 0.2687], ["H", 0.1667, 0.1667, 0.2687], ["H", 0.3333, 0.5, 0.2687], ["H", 0.5, 0.8333, 0.2687], ["H", 0.6667, 0.6667, 0.2687], ["H", 0.6667, 0.1667, 0.2687], ["H", 0.8333, 0.5, 0.2687], ["H", 0.0, 0.8333, 0.2687], ["H", 1.0, 0.3333, 0.2687], ["O", 0.1669, 0.8261, 0.6667], ["Ti", 0.6493, 0.7145, 0.8009], ["Pr", 0.4848, 0.9045, 0.8122], ["O", 0.3001, 0.7994, 0.7155], ["Ti", 0.515, 0.5164, 0.7374], ["O", 0.652, 0.8087, 0.6665], ["O", 0.0694, 0.9493, 0.7969], ["O", 0.1686, 0.4087, 0.7601], ["O", 0.3447, 0.3402, 0.9174], ["Ti", 0.0565, 0.2596, 0.8654], ["O", 0.1588, 0.447, 0.8747], ["O", 0.633, 0.98, 0.8521], ["O", 0.645, 0.4659, 0.7462], ["O", 0.8617, 0.6574, 0.8585], ["Ti", 0.8579, 0.4897, 0.9443], ["Ti", 0.325, 0.0002, 0.9402], ["O", 0.6913, 0.3411, 0.6647], ["Ti", 0.9654, 0.813, 0.829], ["O", 0.0711, 0.9237, 0.8586], ["O", 0.4143, 0.953, 0.9119], ["O", 0.8009, 0.0274, 0.719], ["Pr", 0.2996, 0.4643, 0.8125], ["O", 0.517, 0.6869, 0.8266], ["Pr", 0.1715, 0.813, 0.7702], ["O", 0.0882, 0.4795, 0.8083], ["O", 0.6799, 0.5555, 0.8075], ["O", 0.4826, 0.9913, 0.9623], ["O", 0.6642, 0.8601, 0.9596], ["O", 0.3457, 0.7591, 0.7735], ["Pr", 0.0167, 0.5436, 0.8535], ["O", 0.0409, 0.7102, 0.8131], ["Ti", 0.696, 0.4957, 0.8433], ["O", 0.9204, 0.8072, 0.721], ["O", 0.0205, 0.5606, 0.7454], ["O", 0.057, 0.1785, 0.9043], ["O", 0.1843, 0.8556, 0.9585], ["Pr", 0.4786, 0.2155, 0.7628], ["O", 0.4716, 0.986, 0.6681], ["O", 0.2133, 0.0415, 0.9158], ["O", 0.3648, 0.0226, 0.792], ["O", 0.8482, 0.151, 0.9586], ["Pr", 0.9949, 0.801, 0.9079], ["Pr", 0.5195, 0.8248, 0.7392], ["O", 0.9512, 0.9913, 0.6682], ["Ti", 0.5043, 0.8652, 0.935], ["O", 0.292, 0.3125, 0.8574], ["Pr", 0.6521, 0.1782, 0.8737], ["Ti", 0.2688, 0.1773, 0.7041], ["O", 0.3039, 0.7198, 0.8432], ["O", 0.6602, 0.8597, 0.7789], ["O", 0.3694, 0.6989, 0.9583], ["O", 0.3933, 0.3279, 0.7247], ["Ti", 0.1618, 0.1717, 0.9329], ["O", 0.3059, 0.252, 0.789], ["Ti", 0.3152, 0.9322, 0.6895], ["Pr", 0.6639, 0.8096, 0.8723], ["O", 0.8708, 0.6554, 0.9571], ["Ti", 0.4995, 0.3417, 0.943], ["O", 0.3613, 0.1739, 0.9619], ["Pr", 0.2742, 0.102, 0.8333], ["Pr", 0.1736, 0.5403, 0.7051], ["O", 0.9752, 0.482, 0.6693], ["Ti", 0.9845, 0.1649, 0.6917], ["Ti", 0.3308, 0.8204, 0.876], ["O", 0.4329, 0.7396, 0.9015], ["O", 0.3064, 0.0519, 0.7231], ["O", 0.6746, 0.3529, 0.9599], ["O", 0.7395, 0.2921, 0.7194], ["O", 0.4912, 0.5781, 0.7718], ["O", 0.8835, 0.5111, 0.9068], ["O", 0.4946, 0.49, 0.6639], ["O", 0.0107, 0.0234, 0.9569], ["O", 0.0972, 0.1377, 0.7191], ["Ti", 0.8195, 0.3102, 0.6819], ["O", 0.8315, 0.1665, 0.6642], ["O", 0.5985, 0.0653, 0.7539], ["Ti", 0.7746, 0.1594, 0.7392], ["O", 0.6737, 0.99, 0.9131], ["O", 0.831, 0.6922, 0.6681], ["O", 0.5195, 0.2982, 0.8499], ["O", 0.887, 0.2355, 0.7718], ["Ti", 0.815, 0.9972, 0.9372], ["Ti", 0.0276, 0.4273, 0.7717], ["O", 0.1568, 0.7286, 0.8913], ["O", 0.8929, 0.2469, 0.868], ["O", 0.0163, 0.4921, 0.9589], ["O", 0.3451, 0.6438, 0.6645], ["O", 0.1781, 0.3192, 0.9591], ["O", 0.9652, 0.3, 0.7117], ["O", 0.5245, 0.5001, 0.9595], ["O", 0.1335, 0.2935, 0.6684], ["O", 0.3054, 0.1335, 0.6674], ["O", 0.0739, 0.2189, 0.8254], ["Pr", 0.2355, 0.5102, 0.9248], ["O", 0.7791, 0.3912, 0.8414], ["Ti", 0.5002, 0.6366, 0.68], ["Ti", 0.8277, 0.8288, 0.691], ["Ti", 0.4487, 0.3668, 0.8795], ["O", 0.3951, 0.5796, 0.7157], ["O", 0.5795, 0.5435, 0.872], ["O", 0.8009, 0.8271, 0.8256], ["O", 0.391, 0.9892, 0.8551], ["Pr", 0.0565, 0.1339, 0.7773], ["Pr", 0.8308, 0.5676, 0.716], ["O", 0.647, 0.6731, 0.713], ["O", 0.5504, 0.3048, 0.9074], ["O", 0.8408, 0.8829, 0.9084]]}, "structure_after_r2scan": {"lattice_angstrom": [[9.567, 5.524, 0.0], [-9.567, 5.524, 0.0], [0.0, 0.0, 44.835]], "sites_fractional": [["Ga", 0.9925, 0.4974, 0.6276], ["Ga", 0.162, 0.8304, 0.6265], ["Ga", 0.9927, 0.9962, 0.6268], ["Ga", 0.1593, 0.3276, 0.6268], ["Ga", 0.3293, 0.6612, 0.6248], ["Ga", 0.3262, 0.1611, 0.625], ["Ga", 0.4947, 0.4927, 0.6225], ["Ga", 0.6601, 0.8292, 0.6258], ["Ga", 0.4927, 0.9955, 0.6273], ["Ga", 0.6626, 0.3323, 0.6255], ["Ga", 0.8271, 0.6674, 0.6272], ["Ga", 0.8268, 0.1613, 0.6228], ["N", 0.1607, 0.6615, 0.6126], ["N", 0.328, 0.9956, 0.6114], ["N", 0.1585, 0.162, 0.6118], ["N", 0.3252, 0.4916, 0.6108], ["N", 0.4952, 0.8311, 0.6116], ["N", 0.495, 0.3259, 0.6109], ["N", 0.662, 0.664, 0.6107], ["N", 0.8269, 0.9943, 0.6111], ["N", 0.659, 0.1625, 0.6116], ["N", 0.8302, 0.5022, 0.6122], ["N", 0.996, 0.8321, 0.6125], ["N", 0.9952, 0.3328, 0.6117], ["Ga", 0.1655, 0.6658, 0.5685], ["Ga", 0.333, 0.9992, 0.5682], ["Ga", 0.1653, 0.1662, 0.5682], ["Ga", 0.3316, 0.4986, 0.5676], ["Ga", 0.4999, 0.8337, 0.5682], ["Ga", 0.4996, 0.3319, 0.5675], ["Ga", 0.6671, 0.6671, 0.5677], ["Ga", 0.8327, 0.9987, 0.5677], ["Ga", 0.6647, 0.1657, 0.568], ["Ga", 0.8336, 0.5011, 0.5685], ["Ga", 0.9996, 0.8334, 0.5686], ["Ga", 0.0004, 0.3344, 0.5682], ["N", 0.0, 0.5, 0.5536], ["N", 0.1667, 0.8333, 0.5536], ["N", 0.0, 0.0, 0.5536], ["N", 0.1667, 0.3333, 0.5536], ["N", 0.3333, 0.6667, 0.5536], ["N", 0.3333, 0.1667, 0.5536], ["N", 0.5, 0.5, 0.5536], ["N", 0.6667, 0.8333, 0.5536], ["N", 0.5, 0.0, 0.5536], ["N", 0.6667, 0.3333, 0.5536], ["N", 0.8333, 0.6667, 0.5536], ["N", 0.8333, 0.1667, 0.5536], ["Ga", 0.0, 0.5, 0.5099], ["Ga", 0.1667, 0.8333, 0.5099], ["Ga", 0.0, 0.0, 0.5099], ["Ga", 0.1667, 0.3333, 0.5099], ["Ga", 0.3333, 0.6667, 0.5099], ["Ga", 0.3333, 0.1667, 0.5099], ["Ga", 0.5, 0.5, 0.5099], ["Ga", 0.6667, 0.8333, 0.5099], ["Ga", 0.5, 0.0, 0.5099], ["Ga", 0.6667, 0.3333, 0.5099], ["Ga", 0.8333, 0.6667, 0.5099], ["Ga", 0.8333, 0.1667, 0.5099], ["N", 0.1667, 0.6667, 0.4957], ["N", 0.3333, 1.0, 0.4957], ["N", 0.1667, 0.1667, 0.4957], ["N", 0.3333, 0.5, 0.4957], ["N", 0.5, 0.8333, 0.4957], ["N", 0.5, 0.3333, 0.4957], ["N", 0.6667, 0.6667, 0.4957], ["N", 0.8333, 1.0, 0.4957], ["N", 0.6667, 0.1667, 0.4957], ["N", 0.8333, 0.5, 0.4957], ["N", 0.0, 0.8333, 0.4957], ["N", 1.0, 0.3333, 0.4957], ["Ga", 0.1667, 0.6667, 0.452], ["Ga", 0.3333, 1.0, 0.452], ["Ga", 0.1667, 0.1667, 0.452], ["Ga", 0.3333, 0.5, 0.452], ["Ga", 0.5, 0.8333, 0.452], ["Ga", 0.5, 0.3333, 0.452], ["Ga", 0.6667, 0.6667, 0.452], ["Ga", 0.8333, 1.0, 0.452], ["Ga", 0.6667, 0.1667, 0.452], ["Ga", 0.8333, 0.5, 0.452], ["Ga", 0.0, 0.8333, 0.452], ["Ga", 1.0, 0.3333, 0.452], ["N", 0.0, 0.5, 0.4377], ["N", 0.1667, 0.8333, 0.4377], ["N", 0.0, 0.0, 0.4377], ["N", 0.1667, 0.3333, 0.4377], ["N", 0.3333, 0.6667, 0.4377], ["N", 0.3333, 0.1667, 0.4377], ["N", 0.5, 0.5, 0.4377], ["N", 0.6667, 0.8333, 0.4377], ["N", 0.5, 0.0, 0.4377], ["N", 0.6667, 0.3333, 0.4377], ["N", 0.8333, 0.6667, 0.4377], ["N", 0.8333, 0.1667, 0.4377], ["Ga", 0.0, 0.5, 0.3941], ["Ga", 0.1667, 0.8333, 0.3941], ["Ga", 0.0, 0.0, 0.3941], ["Ga", 0.1667, 0.3333, 0.3941], ["Ga", 0.3333, 0.6667, 0.3941], ["Ga", 0.3333, 0.1667, 0.3941], ["Ga", 0.5, 0.5, 0.3941], ["Ga", 0.6667, 0.8333, 0.3941], ["Ga", 0.5, 0.0, 0.3941], ["Ga", 0.6667, 0.3333, 0.3941], ["Ga", 0.8333, 0.6667, 0.3941], ["Ga", 0.8333, 0.1667, 0.3941], ["N", 0.1667, 0.6667, 0.3798], ["N", 0.3333, 1.0, 0.3798], ["N", 0.1667, 0.1667, 0.3798], ["N", 0.3333, 0.5, 0.3798], ["N", 0.5, 0.8333, 0.3798], ["N", 0.5, 0.3333, 0.3798], ["N", 0.6667, 0.6667, 0.3798], ["N", 0.8333, 1.0, 0.3798], ["N", 0.6667, 0.1667, 0.3798], ["N", 0.8333, 0.5, 0.3798], ["N", 0.0, 0.8333, 0.3798], ["N", 1.0, 0.3333, 0.3798], ["H", 0.3333, 1.0, 0.3571], ["H", 0.1667, 0.1667, 0.3571], ["H", 0.3333, 0.5, 0.3571], ["H", 0.5, 0.8333, 0.3571], ["H", 0.6667, 0.6667, 0.3571], ["H", 0.6667, 0.1667, 0.3571], ["H", 0.8333, 0.5, 0.3571], ["H", 0.0, 0.8333, 0.3571], ["H", 1.0, 0.3333, 0.3571], ["Ga", 0.011, 0.5021, 0.0002], ["Ga", 0.1702, 0.8365, 0.9996], ["Ga", 0.0056, 0.0072, 0.9983], ["Ga", 0.1728, 0.3362, 0.0001], ["Ga", 0.3428, 0.6751, 0.9984], ["Ga", 0.3405, 0.171, 0.0039], ["Ga", 0.508, 0.5069, 0.0002], ["Ga", 0.6708, 0.8387, 0.0005], ["Ga", 0.5044, 0.0032, 0.0022], ["Ga", 0.6726, 0.3372, 0.0009], ["Ga", 0.8414, 0.6704, 0.9974], ["Ga", 0.84, 0.1703, 0.9986], ["N", 0.1744, 0.672, 0.0135], ["N", 0.3357, 0.0014, 0.0155], ["N", 0.1719, 0.1694, 0.0146], ["N", 0.3398, 0.5064, 0.0135], ["N", 0.5053, 0.8368, 0.0153], ["N", 0.5073, 0.3393, 0.0154], ["N", 0.6765, 0.6735, 0.0132], ["N", 0.839, 0.0035, 0.0142], ["N", 0.6732, 0.1709, 0.0141], ["N", 0.8422, 0.5047, 0.0137], ["N", 0.004, 0.8385, 0.0129], ["N", 0.006, 0.3348, 0.0144], ["Ga", 0.1681, 0.6675, 0.0574], ["Ga", 0.3331, 0.9994, 0.0586], ["Ga", 0.1662, 0.1666, 0.058], ["Ga", 0.3341, 0.5011, 0.0573], ["Ga", 0.5003, 0.8331, 0.0582], ["Ga", 0.5015, 0.3347, 0.0585], ["Ga", 0.6688, 0.668, 0.0573], ["Ga", 0.8343, 0.0006, 0.0575], ["Ga", 0.6682, 0.1675, 0.0578], ["Ga", 0.8348, 0.5013, 0.0574], ["Ga", 0.0001, 0.8341, 0.0569], ["Ga", 0.0004, 0.3331, 0.0577], ["N", 0.0, 0.5, 0.0722], ["N", 0.1667, 0.8333, 0.0722], ["N", 0.0, 0.0, 0.0722], ["N", 0.1667, 0.3333, 0.0722], ["N", 0.3333, 0.6667, 0.0722], ["N", 0.3333, 0.1667, 0.0722], ["N", 0.5, 0.5, 0.0722], ["N", 0.6667, 0.8333, 0.0722], ["N", 0.5, 0.0, 0.0722], ["N", 0.6667, 0.3333, 0.0722], ["N", 0.8333, 0.6667, 0.0722], ["N", 0.8333, 0.1667, 0.0722], ["Ga", 0.0, 0.5, 0.1159], ["Ga", 0.1667, 0.8333, 0.1159], ["Ga", 0.0, 0.0, 0.1159], ["Ga", 0.1667, 0.3333, 0.1159], ["Ga", 0.3333, 0.6667, 0.1159], ["Ga", 0.3333, 0.1667, 0.1159], ["Ga", 0.5, 0.5, 0.1159], ["Ga", 0.6667, 0.8333, 0.1159], ["Ga", 0.5, 0.0, 0.1159], ["Ga", 0.6667, 0.3333, 0.1159], ["Ga", 0.8333, 0.6667, 0.1159], ["Ga", 0.8333, 0.1667, 0.1159], ["N", 0.1667, 0.6667, 0.1301], ["N", 0.3333, 1.0, 0.1301], ["N", 0.1667, 0.1667, 0.1301], ["N", 0.3333, 0.5, 0.1301], ["N", 0.5, 0.8333, 0.1301], ["N", 0.5, 0.3333, 0.1301], ["N", 0.6667, 0.6667, 0.1301], ["N", 0.8333, 1.0, 0.1301], ["N", 0.6667, 0.1667, 0.1301], ["N", 0.8333, 0.5, 0.1301], ["N", 0.0, 0.8333, 0.1301], ["N", 1.0, 0.3333, 0.1301], ["Ga", 0.1667, 0.6667, 0.1738], ["Ga", 0.3333, 1.0, 0.1738], ["Ga", 0.1667, 0.1667, 0.1738], ["Ga", 0.3333, 0.5, 0.1738], ["Ga", 0.5, 0.8333, 0.1738], ["Ga", 0.5, 0.3333, 0.1738], ["Ga", 0.6667, 0.6667, 0.1738], ["Ga", 0.8333, 1.0, 0.1738], ["Ga", 0.6667, 0.1667, 0.1738], ["Ga", 0.8333, 0.5, 0.1738], ["Ga", 0.0, 0.8333, 0.1738], ["Ga", 1.0, 0.3333, 0.1738], ["N", 0.0, 0.5, 0.1881], ["N", 0.1667, 0.8333, 0.1881], ["N", 0.0, 0.0, 0.1881], ["N", 0.1667, 0.3333, 0.1881], ["N", 0.3333, 0.6667, 0.1881], ["N", 0.3333, 0.1667, 0.1881], ["N", 0.5, 0.5, 0.1881], ["N", 0.6667, 0.8333, 0.1881], ["N", 0.5, 0.0, 0.1881], ["N", 0.6667, 0.3333, 0.1881], ["N", 0.8333, 0.6667, 0.1881], ["N", 0.8333, 0.1667, 0.1881], ["Ga", 0.0, 0.5, 0.2317], ["Ga", 0.1667, 0.8333, 0.2317], ["Ga", 0.0, 0.0, 0.2317], ["Ga", 0.1667, 0.3333, 0.2317], ["Ga", 0.3333, 0.6667, 0.2317], ["Ga", 0.3333, 0.1667, 0.2317], ["Ga", 0.5, 0.5, 0.2317], ["Ga", 0.6667, 0.8333, 0.2317], ["Ga", 0.5, 0.0, 0.2317], ["Ga", 0.6667, 0.3333, 0.2317], ["Ga", 0.8333, 0.6667, 0.2317], ["Ga", 0.8333, 0.1667, 0.2317], ["N", 0.1667, 0.6667, 0.246], ["N", 0.3333, 1.0, 0.246], ["N", 0.1667, 0.1667, 0.246], ["N", 0.3333, 0.5, 0.246], ["N", 0.5, 0.8333, 0.246], ["N", 0.5, 0.3333, 0.246], ["N", 0.6667, 0.6667, 0.246], ["N", 0.8333, 1.0, 0.246], ["N", 0.6667, 0.1667, 0.246], ["N", 0.8333, 0.5, 0.246], ["N", 0.0, 0.8333, 0.246], ["N", 1.0, 0.3333, 0.246], ["H", 0.3333, 1.0, 0.2687], ["H", 0.1667, 0.1667, 0.2687], ["H", 0.3333, 0.5, 0.2687], ["H", 0.5, 0.8333, 0.2687], ["H", 0.6667, 0.6667, 0.2687], ["H", 0.6667, 0.1667, 0.2687], ["H", 0.8333, 0.5, 0.2687], ["H", 0.0, 0.8333, 0.2687], ["H", 1.0, 0.3333, 0.2687], ["O", 0.1644, 0.8214, 0.6674], ["Ti", 0.6597, 0.728, 0.8023], ["Pr", 0.505, 0.9201, 0.811], ["O", 0.2999, 0.7802, 0.7169], ["Ti", 0.517, 0.5071, 0.7391], ["O", 0.6457, 0.8026, 0.6671], ["O", 0.0708, 0.9612, 0.7984], ["O", 0.1624, 0.4199, 0.758], ["O", 0.3514, 0.3504, 0.9184], ["Ti", 0.0835, 0.2869, 0.8615], ["O", 0.1847, 0.4729, 0.8695], ["O", 0.6488, 0.997, 0.8514], ["O", 0.6468, 0.4573, 0.7462], ["O", 0.8594, 0.6726, 0.8622], ["Ti", 0.8603, 0.4933, 0.9439], ["Ti", 0.3197, 0.0033, 0.9399], ["O", 0.6901, 0.3427, 0.6662], ["Ti", 0.9714, 0.8353, 0.8307], ["O", 0.0824, 0.9419, 0.8596], ["O", 0.4027, 0.949, 0.9118], ["O", 0.8055, 0.0097, 0.7166], ["Pr", 0.2954, 0.5346, 0.809], ["O", 0.5245, 0.7073, 0.8269], ["Pr", 0.1675, 0.7911, 0.7752], ["O", 0.0671, 0.5107, 0.8021], ["O", 0.6981, 0.5778, 0.8088], ["O", 0.4782, 0.9909, 0.9619], ["O", 0.6605, 0.8612, 0.9593], ["O", 0.3448, 0.733, 0.7777], ["Pr", 0.0138, 0.5499, 0.8537], ["O", 0.0384, 0.7222, 0.8173], ["Ti", 0.6998, 0.5136, 0.8452], ["O", 0.9162, 0.8029, 0.721], ["O", 0.0087, 0.5552, 0.7411], ["O", 0.0711, 0.2202, 0.9052], ["O", 0.1794, 0.857, 0.9582], ["Pr", 0.4805, 0.1946, 0.7566], ["O", 0.4673, 0.9796, 0.6682], ["O", 0.2076, 0.0475, 0.917], ["O", 0.3635, 0.0044, 0.79], ["O", 0.8454, 0.1579, 0.9583], ["Pr", 0.9962, 0.8084, 0.9074], ["Pr", 0.5105, 0.7954, 0.7412], ["O", 0.9532, 0.9912, 0.6681], ["Ti", 0.4972, 0.8665, 0.9343], ["O", 0.2719, 0.2746, 0.862], ["Pr", 0.6656, 0.1932, 0.8728], ["Ti", 0.2714, 0.1718, 0.7028], ["O", 0.3033, 0.7288, 0.8394], ["O", 0.6721, 0.869, 0.779], ["O", 0.3647, 0.6963, 0.9572], ["O", 0.402, 0.3214, 0.722], ["Ti", 0.16, 0.1839, 0.9326], ["O", 0.3211, 0.2353, 0.783], ["Ti", 0.3133, 0.9118, 0.6911], ["Pr", 0.6628, 0.8171, 0.8729], ["O", 0.8727, 0.6594, 0.9564], ["Ti", 0.4988, 0.3464, 0.942], ["O", 0.3669, 0.179, 0.962], ["Pr", 0.2891, 0.1068, 0.8306], ["Pr", 0.1676, 0.5249, 0.7049], ["O", 0.9704, 0.4768, 0.6704], ["Ti", 0.9847, 0.1591, 0.6912], ["Ti", 0.3325, 0.8259, 0.8739], ["O", 0.4286, 0.7433, 0.8994], ["O", 0.3071, 0.0407, 0.7204], ["O", 0.6788, 0.3559, 0.9593], ["O", 0.7231, 0.2649, 0.7201], ["O", 0.4996, 0.5885, 0.7721], ["O", 0.8903, 0.5123, 0.9063], ["O", 0.4943, 0.4862, 0.6634], ["O", 0.0086, 0.0341, 0.957], ["O", 0.1037, 0.144, 0.7188], ["Ti", 0.8128, 0.3003, 0.6831], ["O", 0.8243, 0.1605, 0.6642], ["O", 0.5917, 0.0404, 0.7528], ["Ti", 0.7692, 0.1355, 0.7386], ["O", 0.6663, 0.9922, 0.9132], ["O", 0.8262, 0.6944, 0.6682], ["O", 0.5196, 0.3003, 0.849], ["O", 0.8807, 0.2238, 0.7707], ["Ti", 0.8095, 0.0011, 0.9372], ["Ti", 0.008, 0.4212, 0.7681], ["O", 0.1572, 0.736, 0.8887], ["O", 0.9167, 0.2749, 0.8649], ["O", 0.0185, 0.4954, 0.9587], ["O", 0.342, 0.6379, 0.6651], ["O", 0.1856, 0.332, 0.9595], ["O", 0.9548, 0.2879, 0.7123], ["O", 0.5359, 0.506, 0.96], ["O", 0.1265, 0.2983, 0.6681], ["O", 0.302, 0.1447, 0.6653], ["O", 0.1111, 0.2807, 0.8203], ["Pr", 0.2278, 0.5094, 0.9233], ["O", 0.778, 0.4035, 0.8436], ["Ti", 0.4958, 0.6278, 0.6809], ["Ti", 0.8232, 0.8333, 0.6931], ["Ti", 0.444, 0.3603, 0.8786], ["O", 0.39, 0.5615, 0.7161], ["O", 0.5684, 0.5441, 0.8708], ["O", 0.8027, 0.8431, 0.8287], ["O", 0.4054, 0.9985, 0.8544], ["Pr", 0.0897, 0.1612, 0.7759], ["Pr", 0.8272, 0.5659, 0.7122], ["O", 0.6423, 0.668, 0.7142], ["O", 0.5522, 0.3075, 0.9065], ["O", 0.8469, 0.9003, 0.9082]]}, "definitions": "The barrier for holes is the channel's valence edge less the insulator's, and that for electrons is the insulator's conduction edge less the channel's. By our own rule, the glass's valence edge passes over one filled level for every 20 anions, which in oxides usually puts it 0.2 to 0.7 eV under the highest, and with nitrogen can put it further. Its conduction edge passes over up to as many empty levels that are spread over fewer than ten atoms.", "run_times": ["r²SCAN and HSE06 on the channel's crystal in our DFT code (4 atoms): 11 s on 16 vCPUs (Intel Xeon).", "melt, quench and vibrations of the glass with PET-MAD, 6 runs (98 atoms): 2,115 to 2,864 s each on 4 vCPUs (AMD EPYC).", "r²SCAN relaxation of the glass in our DFT code, 6 runs (98 atoms): 189 to 895 s each on 16 vCPUs (AMD EPYC).", "levels of the glass in our DFT code, once with HSE06 and twice with dielectric-dependent PBE0, 6 runs (98 atoms): 251 to 770 s each on 16 vCPUs (AMD EPYC, Intel Xeon).", "melt and quench of the insulator on the channel with PET-MAD, 10 runs (275 atoms): 1,199 to 3,864 s each on 16 vCPUs (AMD EPYC).", "r²SCAN relaxation of the stack in our DFT code, 10 runs (365 atoms): 576 to 1,372 s each on 16 vCPUs (AMD EPYC, Intel Xeon)."]}